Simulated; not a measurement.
{"material": "amorphous Sn₀.₆Hf₀.₄O₂ on 4H-SiC", "family": "amorphous insulators on GaN and silicon carbide", "design": {"channel": "4H-SiC", "host": "Sn", "guest": "Hf", "share": 0.4, "nitrogen": 0}, "what": "one periodic stack of amorphous Sn₀.₆Hf₀.₄O₂ and 4H-SiC(0001), with two interfaces", "formula": "Hf13Sn20C120H24O78Si120", "method": "Quenched from the melt with the learned potential PET-MAD, and partly relaxed in r²SCAN with the channel's inner planes held. The barriers use this stack's line-up, HSE06 edges for the channel, and dielectric-dependent PBE0 edges for the vibrating glass. The channel is two mirrored halves, whose backs are capped with hydrogen and face each other across a gap.", "check_against_measurements": {"summary": "Barriers for holes were compared with 18 photoemission values from three groups, mostly of simple oxides on GaN. A change of insulator within one group's values was 0.63 eV off, against 1.03 eV for predicting no change, but among the metal oxides alone it was hardly better than predicting no change. Barriers for electrons failed the same check (1.6 eV off, no better than no change), and oxynitrides, the interface's own dipole and the other properties are unchecked.", "properties": {"barrier for holes": {"bar": "missed, with an error in a change of 0.63 eV, where 0.5 was allowed and predicting no change gives 1.03", "least_change_taken_as_resolved": "0.65 eV"}}, "failed": {"barrier for electrons": "an error in a change of 1.63 eV, against a bar of 0.50 and 1.60 for predicting no change"}}, "known_limit": "Against 12 measured cases on GaN and SiC, ten of this method's conduction edges were within about 0.8 eV, as often high as low. MgO's was about 3 eV too low, and that of an oxide of Al and Ti 1.5 eV too high. So a change in the barrier for electrons between insulators was no better than predicting none.", "caveats": ["By our own rule, a cell is partly crystallised if its cations' strongest Bragg peak is over half a perfect crystal's. Glassy ones have 0.15 to 0.4 of it, and some lie between.", "The hybrid's gaps of these glasses can miss those of real films by about 2 eV either way. Silica's is 9.9 eV against a measured 8.9 (Afanas'ev and Stesmans, 2000), and MgO's barriers on GaN are 2.3 eV for holes and 0.1 for electrons, against a measured 1.2 and 2.8 (Supardan and colleagues, 2019)."], "quench_ps": 13.8, "partly_crystallised": false, "strongest_bragg_peak_of_the_cations": 0.262, "barriers_ev": {"electrons": -0.665, "holes": 1.68}, "r2scan_gap_at_one_k_point_ev": 0.049, "largest_force_left_ev_angstrom": 0.333, "structure_from_learned_potential": {"lattice_angstrom": [[9.228, 5.328, 0.0], [-9.228, 5.328, 0.0], [0.0, 0.0, 45.833]], "sites_fractional": [["Si", 0.0026, 0.503, 0.5982], ["Si", 0.1704, 0.8338, 0.5985], ["Si", 0.0024, 0.0063, 0.5994], ["Si", 0.1686, 0.3369, 0.5983], ["Si", 0.3356, 0.6662, 0.5953], ["Si", 0.3303, 0.1656, 0.6014], ["Si", 0.5026, 0.5031, 0.5994], ["Si", 0.6699, 0.8389, 0.599], ["Si", 0.502, 0.0027, 0.5981], ["Si", 0.6705, 0.3352, 0.5992], ["Si", 0.839, 0.6704, 0.6002], ["Si", 0.8343, 0.1697, 0.598], ["C", 0.1689, 0.6684, 0.5832], ["C", 0.3342, 0.0027, 0.5849], ["C", 0.1691, 0.1697, 0.5849], ["C", 0.336, 0.5002, 0.5833], ["C", 0.5023, 0.8357, 0.5836], ["C", 0.4999, 0.3329, 0.5863], ["C", 0.6706, 0.6698, 0.5856], ["C", 0.836, 0.0036, 0.584], ["C", 0.6677, 0.1684, 0.584], ["C", 0.8351, 0.5029, 0.5844], ["C", 0.004, 0.8379, 0.5854], ["C", 0.0016, 0.3358, 0.5842], ["Si", 0.1666, 0.667, 0.5428], ["Si", 0.3332, 0.0009, 0.5438], ["Si", 0.1673, 0.167, 0.5438], ["Si", 0.3338, 0.4995, 0.5429], ["Si", 0.5008, 0.8341, 0.543], ["Si", 0.4995, 0.3328, 0.5444], ["Si", 0.6676, 0.6671, 0.5441], ["Si", 0.8339, 0.0006, 0.5434], ["Si", 0.6668, 0.167, 0.5433], ["Si", 0.8333, 0.5006, 0.5436], ["Si", 0.0005, 0.8341, 0.544], ["Si", 0.0001, 0.3336, 0.5433], ["C", 0.1667, 0.5, 0.5294], ["C", 0.3333, 0.8333, 0.5294], ["C", 0.1667, 1.0, 0.5294], ["C", 0.3333, 0.3333, 0.5294], ["C", 0.5, 0.6667, 0.5294], ["C", 0.5, 0.1667, 0.5294], ["C", 0.6667, 0.5, 0.5294], ["C", 0.8333, 0.8333, 0.5294], ["C", 0.6667, 1.0, 0.5294], ["C", 0.8333, 0.3333, 0.5294], ["C", 0.0, 0.6667, 0.5294], ["C", 0.0, 0.1667, 0.5294], ["Si", 0.1667, 0.5, 0.488], ["Si", 0.3333, 0.8333, 0.488], ["Si", 0.1667, 1.0, 0.488], ["Si", 0.3333, 0.3333, 0.488], ["Si", 0.5, 0.6667, 0.488], ["Si", 0.5, 0.1667, 0.488], ["Si", 0.6667, 0.5, 0.488], ["Si", 0.8333, 0.8333, 0.488], ["Si", 0.6667, 1.0, 0.488], ["Si", 0.8333, 0.3333, 0.488], ["Si", 0.0, 0.6667, 0.488], ["Si", 0.0, 0.1667, 0.488], ["C", 0.1667, 0.6667, 0.4743], ["C", 0.3333, 0.0, 0.4743], ["C", 0.1667, 0.1667, 0.4743], ["C", 0.3333, 0.5, 0.4743], ["C", 0.5, 0.8333, 0.4743], ["C", 0.5, 0.3333, 0.4743], ["C", 0.6667, 0.6667, 0.4743], ["C", 0.8333, 0.0, 0.4743], ["C", 0.6667, 0.1667, 0.4743], ["C", 0.8333, 0.5, 0.4743], ["C", 0.0, 0.8333, 0.4743], ["C", 0.0, 0.3333, 0.4743], ["Si", 0.1667, 0.6667, 0.4331], ["Si", 0.3333, 0.0, 0.4331], ["Si", 0.1667, 0.1667, 0.4331], ["Si", 0.3333, 0.5, 0.4331], ["Si", 0.5, 0.8333, 0.4331], ["Si", 0.5, 0.3333, 0.4331], ["Si", 0.6667, 0.6667, 0.4331], ["Si", 0.8333, 0.0, 0.4331], ["Si", 0.6667, 0.1667, 0.4331], ["Si", 0.8333, 0.5, 0.4331], ["Si", 0.0, 0.8333, 0.4331], ["Si", 0.0, 0.3333, 0.4331], ["C", 1.0, 0.5, 0.4195], ["C", 0.1667, 0.8333, 0.4195], ["C", 0.0, 0.0, 0.4195], ["C", 0.1667, 0.3333, 0.4195], ["C", 0.3333, 0.6667, 0.4195], ["C", 0.3333, 0.1667, 0.4195], ["C", 0.5, 0.5, 0.4195], ["C", 0.6667, 0.8333, 0.4195], ["C", 0.5, 1.0, 0.4195], ["C", 0.6667, 0.3333, 0.4195], ["C", 0.8333, 0.6667, 0.4195], ["C", 0.8333, 0.1667, 0.4195], ["Si", 1.0, 0.5, 0.3782], ["Si", 0.1667, 0.8333, 0.3782], ["Si", 0.0, 0.0, 0.3782], ["Si", 0.1667, 0.3333, 0.3782], ["Si", 0.3333, 0.6667, 0.3782], ["Si", 0.3333, 0.1667, 0.3782], ["Si", 0.5, 0.5, 0.3782], ["Si", 0.6667, 0.8333, 0.3782], ["Si", 0.5, 1.0, 0.3782], ["Si", 0.6667, 0.3333, 0.3782], ["Si", 0.8333, 0.6667, 0.3782], ["Si", 0.8333, 0.1667, 0.3782], ["C", 0.1667, 0.6667, 0.3644], ["C", 0.3333, 0.0, 0.3644], ["C", 0.1667, 0.1667, 0.3644], ["C", 0.3333, 0.5, 0.3644], ["C", 0.5, 0.8333, 0.3644], ["C", 0.5, 0.3333, 0.3644], ["C", 0.6667, 0.6667, 0.3644], ["C", 0.8333, 0.0, 0.3644], ["C", 0.6667, 0.1667, 0.3644], ["C", 0.8333, 0.5, 0.3644], ["C", 0.0, 0.8333, 0.3644], ["C", 0.0, 0.3333, 0.3644], ["H", 0.1667, 0.6667, 0.3411], ["H", 0.3333, 0.0, 0.3411], ["H", 0.1667, 0.1667, 0.3411], ["H", 0.3333, 0.5, 0.3411], ["H", 0.5, 0.8333, 0.3411], ["H", 0.5, 0.3333, 0.3411], ["H", 0.6667, 0.6667, 0.3411], ["H", 0.8333, 0.0, 0.3411], ["H", 0.6667, 0.1667, 0.3411], ["H", 0.8333, 0.5, 0.3411], ["H", 0.0, 0.8333, 0.3411], ["H", 0.0, 0.3333, 0.3411], ["Si", 0.9979, 0.5039, 0.999], ["Si", 0.1634, 0.8378, 0.9982], ["Si", 0.9958, 0.0024, 0.0003], ["Si", 0.1636, 0.3355, 0.0005], ["Si", 0.3346, 0.672, 0.0014], ["Si", 0.3325, 0.1686, 0.9987], ["Si", 0.4969, 0.4983, 0.9992], ["Si", 0.666, 0.8331, 0.0002], ["Si", 0.5034, 0.0029, 0.9998], ["Si", 0.6654, 0.3334, 0.0004], ["Si", 0.8269, 0.6648, 0.999], ["Si", 0.8321, 0.1708, 0.0006], ["C", 0.1643, 0.6709, 0.0132], ["C", 0.3323, 0.0017, 0.0125], ["C", 0.1653, 0.1684, 0.0134], ["C", 0.3317, 0.5006, 0.0138], ["C", 0.5015, 0.8359, 0.0144], ["C", 0.4974, 0.333, 0.0135], ["C", 0.6628, 0.6647, 0.0138], ["C", 0.8315, 0.0028, 0.0141], ["C", 0.6671, 0.1693, 0.0148], ["C", 0.8326, 0.5024, 0.0137], ["C", 0.9954, 0.834, 0.0128], ["C", 0.9994, 0.3377, 0.0139], ["Si", 0.1658, 0.6676, 0.0544], ["Si", 0.3331, 0.0003, 0.0541], ["Si", 0.1667, 0.167, 0.0547], ["Si", 0.3332, 0.4999, 0.0548], ["Si", 0.5006, 0.834, 0.055], ["Si", 0.4993, 0.333, 0.0546], ["Si", 0.6659, 0.6659, 0.0547], ["Si", 0.8329, 0.0004, 0.0549], ["Si", 0.6668, 0.167, 0.0551], ["Si", 0.8335, 0.5007, 0.0546], ["Si", 0.9991, 0.8331, 0.0543], ["Si", 1.0, 0.3344, 0.0549], ["C", 0.1667, 0.5, 0.0686], ["C", 0.3333, 0.8333, 0.0686], ["C", 0.1667, 1.0, 0.0686], ["C", 0.3333, 0.3333, 0.0686], ["C", 0.5, 0.6667, 0.0686], ["C", 0.5, 0.1667, 0.0686], ["C", 0.6667, 0.5, 0.0686], ["C", 0.8333, 0.8333, 0.0686], ["C", 0.6667, 1.0, 0.0686], ["C", 0.8333, 0.3333, 0.0686], ["C", 0.0, 0.6667, 0.0686], ["C", 0.0, 0.1667, 0.0686], ["Si", 0.1667, 0.5, 0.1099], ["Si", 0.3333, 0.8333, 0.1099], ["Si", 0.1667, 1.0, 0.1099], ["Si", 0.3333, 0.3333, 0.1099], ["Si", 0.5, 0.6667, 0.1099], ["Si", 0.5, 0.1667, 0.1099], ["Si", 0.6667, 0.5, 0.1099], ["Si", 0.8333, 0.8333, 0.1099], ["Si", 0.6667, 1.0, 0.1099], ["Si", 0.8333, 0.3333, 0.1099], ["Si", 0.0, 0.6667, 0.1099], ["Si", 0.0, 0.1667, 0.1099], ["C", 0.1667, 0.6667, 0.1236], ["C", 0.3333, 0.0, 0.1236], ["C", 0.1667, 0.1667, 0.1236], ["C", 0.3333, 0.5, 0.1236], ["C", 0.5, 0.8333, 0.1236], ["C", 0.5, 0.3333, 0.1236], ["C", 0.6667, 0.6667, 0.1236], ["C", 0.8333, 0.0, 0.1236], ["C", 0.6667, 0.1667, 0.1236], ["C", 0.8333, 0.5, 0.1236], ["C", 0.0, 0.8333, 0.1236], ["C", 0.0, 0.3333, 0.1236], ["Si", 0.1667, 0.6667, 0.1648], ["Si", 0.3333, 0.0, 0.1648], ["Si", 0.1667, 0.1667, 0.1648], ["Si", 0.3333, 0.5, 0.1648], ["Si", 0.5, 0.8333, 0.1648], ["Si", 0.5, 0.3333, 0.1648], ["Si", 0.6667, 0.6667, 0.1648], ["Si", 0.8333, 0.0, 0.1648], ["Si", 0.6667, 0.1667, 0.1648], ["Si", 0.8333, 0.5, 0.1648], ["Si", 0.0, 0.8333, 0.1648], ["Si", 0.0, 0.3333, 0.1648], ["C", 1.0, 0.5, 0.1784], ["C", 0.1667, 0.8333, 0.1784], ["C", 0.0, 0.0, 0.1784], ["C", 0.1667, 0.3333, 0.1784], ["C", 0.3333, 0.6667, 0.1784], ["C", 0.3333, 0.1667, 0.1784], ["C", 0.5, 0.5, 0.1784], ["C", 0.6667, 0.8333, 0.1784], ["C", 0.5, 1.0, 0.1784], ["C", 0.6667, 0.3333, 0.1784], ["C", 0.8333, 0.6667, 0.1784], ["C", 0.8333, 0.1667, 0.1784], ["Si", 1.0, 0.5, 0.2197], ["Si", 0.1667, 0.8333, 0.2197], ["Si", 0.0, 0.0, 0.2197], ["Si", 0.1667, 0.3333, 0.2197], ["Si", 0.3333, 0.6667, 0.2197], ["Si", 0.3333, 0.1667, 0.2197], ["Si", 0.5, 0.5, 0.2197], ["Si", 0.6667, 0.8333, 0.2197], ["Si", 0.5, 1.0, 0.2197], ["Si", 0.6667, 0.3333, 0.2197], ["Si", 0.8333, 0.6667, 0.2197], ["Si", 0.8333, 0.1667, 0.2197], ["C", 0.1667, 0.6667, 0.2335], ["C", 0.3333, 0.0, 0.2335], ["C", 0.1667, 0.1667, 0.2335], ["C", 0.3333, 0.5, 0.2335], ["C", 0.5, 0.8333, 0.2335], ["C", 0.5, 0.3333, 0.2335], ["C", 0.6667, 0.6667, 0.2335], ["C", 0.8333, 0.0, 0.2335], ["C", 0.6667, 0.1667, 0.2335], ["C", 0.8333, 0.5, 0.2335], ["C", 0.0, 0.8333, 0.2335], ["C", 0.0, 0.3333, 0.2335], ["H", 0.1667, 0.6667, 0.2568], ["H", 0.3333, 0.0, 0.2568], ["H", 0.1667, 0.1667, 0.2568], ["H", 0.3333, 0.5, 0.2568], ["H", 0.5, 0.8333, 0.2568], ["H", 0.5, 0.3333, 0.2568], ["H", 0.6667, 0.6667, 0.2568], ["H", 0.8333, 0.0, 0.2568], ["H", 0.6667, 0.1667, 0.2568], ["H", 0.8333, 0.5, 0.2568], ["H", 0.0, 0.8333, 0.2568], ["H", 0.0, 0.3333, 0.2568], ["O", 0.166, 0.9194, 0.8959], ["O", 0.2364, 0.5395, 0.8587], ["O", 0.157, 0.3393, 0.964], ["O", 0.3737, 0.6563, 0.6846], ["Sn", 0.3555, 0.3313, 0.9335], ["O", 0.4999, 0.5843, 0.8625], ["Hf", 0.3139, 0.7306, 0.7211], ["Sn", 0.1946, 0.9998, 0.7519], ["O", 0.6767, 0.8586, 0.6337], ["O", 0.7205, 0.8421, 0.6912], ["O", 0.699, 0.6545, 0.738], ["Hf", 0.3587, 0.8231, 0.6581], ["O", 0.1124, 0.6083, 0.738], ["O", 0.1749, 0.3458, 0.6336], ["O", 0.3695, 0.3278, 0.8376], ["Sn", 0.8556, 0.8249, 0.7162], ["Sn", 0.8771, 0.5399, 0.8188], ["O", 0.423, 0.264, 0.8987], ["O", 0.0618, 0.6845, 0.8505], ["Sn", 0.5545, 0.4238, 0.8694], ["O", 0.2748, 0.0176, 0.8406], ["Sn", 0.5477, 0.6636, 0.7592], ["O", 0.4607, 0.9889, 0.8026], ["O", 0.7322, 0.2968, 0.9129], ["O", 0.5132, 0.5628, 0.7957], ["O", 0.8394, 0.6698, 0.7952], ["Hf", 0.1924, 0.5362, 0.9386], ["O", 0.7999, 0.0591, 0.9142], ["O", 0.3375, 0.6598, 0.631], ["O", 0.004, 0.0147, 0.6898], ["Hf", 0.6526, 0.102, 0.9302], ["O", 0.657, 0.5291, 0.9132], ["O", 0.6217, 0.1409, 0.7525], ["O", 0.4936, 0.4919, 0.9635], ["Sn", 0.8674, 0.5057, 0.7286], ["O", 0.518, 0.8283, 0.7454], ["O", 0.966, 0.3503, 0.7731], ["O", 0.6789, 0.3359, 0.6341], ["O", 0.3313, 0.6851, 0.8045], ["Hf", 0.8272, 0.9991, 0.6629], ["O", 0.1792, 0.8193, 0.6342], ["O", 0.6716, 0.3348, 0.9656], ["O", 0.147, 0.1594, 0.9199], ["O", 0.5733, 0.7725, 0.9097], ["O", 0.3735, 0.8454, 0.8577], ["Sn", 0.949, 0.7537, 0.8762], ["Hf", 0.9031, 0.8681, 0.8006], ["O", 0.7, 0.3761, 0.8017], ["Sn", 0.487, 0.0921, 0.7183], ["O", 0.9271, 0.6992, 0.7016], ["Hf", 0.9957, 0.6498, 0.6627], ["Sn", 0.6901, 0.7166, 0.9329], ["O", 0.838, 0.1805, 0.9651], ["O", 0.2855, 0.0843, 0.7102], ["O", 0.4585, 0.9239, 0.695], ["O", 0.4979, 0.5082, 0.6346], ["Sn", 0.9631, 0.2563, 0.8098], ["O", 0.2838, 0.3364, 0.6872], ["Sn", 0.9807, 0.1824, 0.934], ["Hf", 0.4079, 0.7025, 0.8838], ["O", 0.8981, 0.8272, 0.9142], ["Sn", 0.7516, 0.2661, 0.6664], ["O", 0.3238, 0.1708, 0.9627], ["Hf", 0.2493, 0.8119, 0.8201], ["Hf", 0.8013, 0.4759, 0.9337], ["O", 0.952, 0.5948, 0.9025], ["Sn", 0.2338, 0.1471, 0.8143], ["Sn", 0.3746, 0.0395, 0.8784], ["O", 0.9806, 0.9261, 0.7517], ["O", 0.3312, 0.5699, 0.7467], ["O", 0.7665, 0.5461, 0.8566], ["O", 0.8622, 0.6782, 0.6352], ["O", 0.4933, 0.9947, 0.6333], ["O", 0.5253, 0.0132, 0.9655], ["O", 0.9331, 0.3844, 0.8405], ["O", 0.8997, 0.4563, 0.6847], ["O", 0.153, 0.846, 0.9626], ["Sn", 0.6162, 0.9813, 0.7753], ["O", 0.6772, 0.8323, 0.9653], ["O", 0.3325, 0.673, 0.9666], ["O", 0.009, 0.5137, 0.633], ["O", 0.1868, 0.7417, 0.6853], ["O", 0.3318, 0.4906, 0.9174], ["O", 0.8298, 0.1706, 0.6334], ["O", 0.0235, 0.1038, 0.8127], ["O", 0.0752, 0.6305, 0.7986], ["Sn", 0.6016, 0.1863, 0.8179], ["O", 0.8105, 0.6507, 0.9631], ["O", 0.7182, 0.8688, 0.7841], ["O", 0.2254, 0.6636, 0.9054], ["O", 0.1828, 0.3877, 0.8049], ["O", 0.3153, 0.1515, 0.6372], ["O", 0.3193, 0.9118, 0.7445], ["O", 0.0022, 0.0233, 0.6347], ["O", 0.7859, 0.1273, 0.6874], ["O", 0.0325, 0.3717, 0.9114], ["O", 0.5981, 0.258, 0.6934], ["Hf", 0.0524, 0.5049, 0.8765], ["O", 0.9181, 0.8564, 0.8441], ["Sn", 0.3374, 0.4928, 0.6588], ["Sn", 0.101, 0.955, 0.9344], ["Sn", 0.2011, 0.1376, 0.6732], ["O", 0.4799, 0.9953, 0.9065], ["O", 0.3106, 0.1856, 0.774], ["O", 0.7438, 0.1148, 0.8105], ["O", 0.5544, 0.2201, 0.8576], ["Hf", 0.1604, 0.5313, 0.7742], ["Hf", 0.3688, 0.5213, 0.8253], ["O", 0.992, 0.0104, 0.9644], ["O", 0.9979, 0.5074, 0.9629], ["O", 0.1334, 0.9217, 0.7959]]}, "structure_after_r2scan": {"lattice_angstrom": [[9.228, 5.328, 0.0], [-9.228, 5.328, 0.0], [0.0, 0.0, 45.833]], "sites_fractional": [["Si", 0.0026, 0.5005, 0.598], ["Si", 0.1703, 0.8317, 0.5989], ["Si", 0.0014, 0.004, 0.5991], ["Si", 0.1685, 0.335, 0.5982], ["Si", 0.3352, 0.6631, 0.5954], ["Si", 0.3299, 0.1633, 0.6016], ["Si", 0.5029, 0.5006, 0.5992], ["Si", 0.6697, 0.8371, 0.5992], ["Si", 0.5012, 0.0001, 0.5985], ["Si", 0.6703, 0.3329, 0.5995], ["Si", 0.8398, 0.669, 0.6004], ["Si", 0.8341, 0.1674, 0.598], ["C", 0.1678, 0.6656, 0.5834], ["C", 0.3329, 0.9998, 0.5851], ["C", 0.1677, 0.1669, 0.5848], ["C", 0.3354, 0.4971, 0.5832], ["C", 0.5009, 0.8326, 0.5837], ["C", 0.4989, 0.3296, 0.5863], ["C", 0.6699, 0.6669, 0.5857], ["C", 0.8339, 0.0003, 0.5838], ["C", 0.666, 0.1651, 0.5841], ["C", 0.8335, 0.4996, 0.5845], ["C", 0.0031, 0.8351, 0.5854], ["C", 0.0002, 0.3326, 0.5841], ["Si", 0.1669, 0.667, 0.5429], ["Si", 0.3335, 0.0007, 0.5438], ["Si", 0.1677, 0.1671, 0.5437], ["Si", 0.3342, 0.4995, 0.5428], ["Si", 0.5011, 0.8342, 0.5431], ["Si", 0.4998, 0.3325, 0.5443], ["Si", 0.6681, 0.6673, 0.544], ["Si", 0.834, 0.0005, 0.5432], ["Si", 0.6668, 0.1668, 0.5433], ["Si", 0.8336, 0.5006, 0.5436], ["Si", 0.0011, 0.8342, 0.5439], ["Si", 0.0004, 0.3336, 0.5432], ["C", 0.1667, 0.5, 0.5294], ["C", 0.3333, 0.8333, 0.5294], ["C", 0.1667, 1.0, 0.5294], ["C", 0.3333, 0.3333, 0.5294], ["C", 0.5, 0.6667, 0.5294], ["C", 0.5, 0.1667, 0.5294], ["C", 0.6667, 0.5, 0.5294], ["C", 0.8333, 0.8333, 0.5294], ["C", 0.6667, 1.0, 0.5294], ["C", 0.8333, 0.3333, 0.5294], ["C", 0.0, 0.6667, 0.5294], ["C", 0.0, 0.1667, 0.5294], ["Si", 0.1667, 0.5, 0.488], ["Si", 0.3333, 0.8333, 0.488], ["Si", 0.1667, 1.0, 0.488], ["Si", 0.3333, 0.3333, 0.488], ["Si", 0.5, 0.6667, 0.488], ["Si", 0.5, 0.1667, 0.488], ["Si", 0.6667, 0.5, 0.488], ["Si", 0.8333, 0.8333, 0.488], ["Si", 0.6667, 1.0, 0.488], ["Si", 0.8333, 0.3333, 0.488], ["Si", 0.0, 0.6667, 0.488], ["Si", 0.0, 0.1667, 0.488], ["C", 0.1667, 0.6667, 0.4743], ["C", 0.3333, 0.0, 0.4743], ["C", 0.1667, 0.1667, 0.4743], ["C", 0.3333, 0.5, 0.4743], ["C", 0.5, 0.8333, 0.4743], ["C", 0.5, 0.3333, 0.4743], ["C", 0.6667, 0.6667, 0.4743], ["C", 0.8333, 0.0, 0.4743], ["C", 0.6667, 0.1667, 0.4743], ["C", 0.8333, 0.5, 0.4743], ["C", 0.0, 0.8333, 0.4743], ["C", 0.0, 0.3333, 0.4743], ["Si", 0.1667, 0.6667, 0.4331], ["Si", 0.3333, 0.0, 0.4331], ["Si", 0.1667, 0.1667, 0.4331], ["Si", 0.3333, 0.5, 0.4331], ["Si", 0.5, 0.8333, 0.4331], ["Si", 0.5, 0.3333, 0.4331], ["Si", 0.6667, 0.6667, 0.4331], ["Si", 0.8333, 0.0, 0.4331], ["Si", 0.6667, 0.1667, 0.4331], ["Si", 0.8333, 0.5, 0.4331], ["Si", 0.0, 0.8333, 0.4331], ["Si", 0.0, 0.3333, 0.4331], ["C", 1.0, 0.5, 0.4195], ["C", 0.1667, 0.8333, 0.4195], ["C", 0.0, 0.0, 0.4195], ["C", 0.1667, 0.3333, 0.4195], ["C", 0.3333, 0.6667, 0.4195], ["C", 0.3333, 0.1667, 0.4195], ["C", 0.5, 0.5, 0.4195], ["C", 0.6667, 0.8333, 0.4195], ["C", 0.5, 1.0, 0.4195], ["C", 0.6667, 0.3333, 0.4195], ["C", 0.8333, 0.6667, 0.4195], ["C", 0.8333, 0.1667, 0.4195], ["Si", 1.0, 0.5, 0.3782], ["Si", 0.1667, 0.8333, 0.3782], ["Si", 0.0, 0.0, 0.3782], ["Si", 0.1667, 0.3333, 0.3782], ["Si", 0.3333, 0.6667, 0.3782], ["Si", 0.3333, 0.1667, 0.3782], ["Si", 0.5, 0.5, 0.3782], ["Si", 0.6667, 0.8333, 0.3782], ["Si", 0.5, 1.0, 0.3782], ["Si", 0.6667, 0.3333, 0.3782], ["Si", 0.8333, 0.6667, 0.3782], ["Si", 0.8333, 0.1667, 0.3782], ["C", 0.1667, 0.6667, 0.3644], ["C", 0.3333, 0.0, 0.3644], ["C", 0.1667, 0.1667, 0.3644], ["C", 0.3333, 0.5, 0.3644], ["C", 0.5, 0.8333, 0.3644], ["C", 0.5, 0.3333, 0.3644], ["C", 0.6667, 0.6667, 0.3644], ["C", 0.8333, 0.0, 0.3644], ["C", 0.6667, 0.1667, 0.3644], ["C", 0.8333, 0.5, 0.3644], ["C", 0.0, 0.8333, 0.3644], ["C", 0.0, 0.3333, 0.3644], ["H", 0.1667, 0.6667, 0.3411], ["H", 0.3333, 0.0, 0.3411], ["H", 0.1667, 0.1667, 0.3411], ["H", 0.3333, 0.5, 0.3411], ["H", 0.5, 0.8333, 0.3411], ["H", 0.5, 0.3333, 0.3411], ["H", 0.6667, 0.6667, 0.3411], ["H", 0.8333, 0.0, 0.3411], ["H", 0.6667, 0.1667, 0.3411], ["H", 0.8333, 0.5, 0.3411], ["H", 0.0, 0.8333, 0.3411], ["H", 0.0, 0.3333, 0.3411], ["Si", 0.9954, 0.4991, 0.9992], ["Si", 0.1641, 0.8363, 0.998], ["Si", 0.9968, 0.9994, 0.0005], ["Si", 0.1643, 0.3325, 0.0006], ["Si", 0.3338, 0.6695, 0.0007], ["Si", 0.3338, 0.1683, 0.9992], ["Si", 0.4993, 0.4994, 0.999], ["Si", 0.6661, 0.833, 0.9996], ["Si", 0.5024, 0.0006, 0.9991], ["Si", 0.6649, 0.3341, 0.0009], ["Si", 0.8296, 0.6649, 0.9997], ["Si", 0.8315, 0.1662, 0.0003], ["C", 0.1635, 0.6679, 0.0126], ["C", 0.333, 0.0003, 0.0123], ["C", 0.1653, 0.1662, 0.0134], ["C", 0.3322, 0.4991, 0.0132], ["C", 0.5003, 0.8335, 0.0139], ["C", 0.4978, 0.3336, 0.0138], ["C", 0.6639, 0.6654, 0.0135], ["C", 0.8315, 0.9998, 0.014], ["C", 0.6663, 0.1675, 0.0139], ["C", 0.8326, 0.5008, 0.014], ["C", 0.9975, 0.8328, 0.0132], ["C", 0.9986, 0.3339, 0.0135], ["Si", 0.1658, 0.6673, 0.0542], ["Si", 0.3335, 0.0001, 0.0541], ["Si", 0.1667, 0.1668, 0.0547], ["Si", 0.3336, 0.4997, 0.0546], ["Si", 0.5005, 0.8337, 0.0547], ["Si", 0.4994, 0.3334, 0.0547], ["Si", 0.666, 0.6663, 0.0546], ["Si", 0.8329, 0.9999, 0.0549], ["Si", 0.6668, 0.1668, 0.0548], ["Si", 0.8339, 0.5006, 0.0548], ["Si", 0.9997, 0.8332, 0.0545], ["Si", 0.9998, 0.3337, 0.0547], ["C", 0.1667, 0.5, 0.0686], ["C", 0.3333, 0.8333, 0.0686], ["C", 0.1667, 1.0, 0.0686], ["C", 0.3333, 0.3333, 0.0686], ["C", 0.5, 0.6667, 0.0686], ["C", 0.5, 0.1667, 0.0686], ["C", 0.6667, 0.5, 0.0686], ["C", 0.8333, 0.8333, 0.0686], ["C", 0.6667, 1.0, 0.0686], ["C", 0.8333, 0.3333, 0.0686], ["C", 0.0, 0.6667, 0.0686], ["C", 0.0, 0.1667, 0.0686], ["Si", 0.1667, 0.5, 0.1099], ["Si", 0.3333, 0.8333, 0.1099], ["Si", 0.1667, 1.0, 0.1099], ["Si", 0.3333, 0.3333, 0.1099], ["Si", 0.5, 0.6667, 0.1099], ["Si", 0.5, 0.1667, 0.1099], ["Si", 0.6667, 0.5, 0.1099], ["Si", 0.8333, 0.8333, 0.1099], ["Si", 0.6667, 1.0, 0.1099], ["Si", 0.8333, 0.3333, 0.1099], ["Si", 0.0, 0.6667, 0.1099], ["Si", 0.0, 0.1667, 0.1099], ["C", 0.1667, 0.6667, 0.1236], ["C", 0.3333, 0.0, 0.1236], ["C", 0.1667, 0.1667, 0.1236], ["C", 0.3333, 0.5, 0.1236], ["C", 0.5, 0.8333, 0.1236], ["C", 0.5, 0.3333, 0.1236], ["C", 0.6667, 0.6667, 0.1236], ["C", 0.8333, 0.0, 0.1236], ["C", 0.6667, 0.1667, 0.1236], ["C", 0.8333, 0.5, 0.1236], ["C", 0.0, 0.8333, 0.1236], ["C", 0.0, 0.3333, 0.1236], ["Si", 0.1667, 0.6667, 0.1648], ["Si", 0.3333, 0.0, 0.1648], ["Si", 0.1667, 0.1667, 0.1648], ["Si", 0.3333, 0.5, 0.1648], ["Si", 0.5, 0.8333, 0.1648], ["Si", 0.5, 0.3333, 0.1648], ["Si", 0.6667, 0.6667, 0.1648], ["Si", 0.8333, 0.0, 0.1648], ["Si", 0.6667, 0.1667, 0.1648], ["Si", 0.8333, 0.5, 0.1648], ["Si", 0.0, 0.8333, 0.1648], ["Si", 0.0, 0.3333, 0.1648], ["C", 1.0, 0.5, 0.1784], ["C", 0.1667, 0.8333, 0.1784], ["C", 0.0, 0.0, 0.1784], ["C", 0.1667, 0.3333, 0.1784], ["C", 0.3333, 0.6667, 0.1784], ["C", 0.3333, 0.1667, 0.1784], ["C", 0.5, 0.5, 0.1784], ["C", 0.6667, 0.8333, 0.1784], ["C", 0.5, 1.0, 0.1784], ["C", 0.6667, 0.3333, 0.1784], ["C", 0.8333, 0.6667, 0.1784], ["C", 0.8333, 0.1667, 0.1784], ["Si", 1.0, 0.5, 0.2197], ["Si", 0.1667, 0.8333, 0.2197], ["Si", 0.0, 0.0, 0.2197], ["Si", 0.1667, 0.3333, 0.2197], ["Si", 0.3333, 0.6667, 0.2197], ["Si", 0.3333, 0.1667, 0.2197], ["Si", 0.5, 0.5, 0.2197], ["Si", 0.6667, 0.8333, 0.2197], ["Si", 0.5, 1.0, 0.2197], ["Si", 0.6667, 0.3333, 0.2197], ["Si", 0.8333, 0.6667, 0.2197], ["Si", 0.8333, 0.1667, 0.2197], ["C", 0.1667, 0.6667, 0.2335], ["C", 0.3333, 0.0, 0.2335], ["C", 0.1667, 0.1667, 0.2335], ["C", 0.3333, 0.5, 0.2335], ["C", 0.5, 0.8333, 0.2335], ["C", 0.5, 0.3333, 0.2335], ["C", 0.6667, 0.6667, 0.2335], ["C", 0.8333, 0.0, 0.2335], ["C", 0.6667, 0.1667, 0.2335], ["C", 0.8333, 0.5, 0.2335], ["C", 0.0, 0.8333, 0.2335], ["C", 0.0, 0.3333, 0.2335], ["H", 0.1667, 0.6667, 0.2568], ["H", 0.3333, 0.0, 0.2568], ["H", 0.1667, 0.1667, 0.2568], ["H", 0.3333, 0.5, 0.2568], ["H", 0.5, 0.8333, 0.2568], ["H", 0.5, 0.3333, 0.2568], ["H", 0.6667, 0.6667, 0.2568], ["H", 0.8333, 0.0, 0.2568], ["H", 0.6667, 0.1667, 0.2568], ["H", 0.8333, 0.5, 0.2568], ["H", 0.0, 0.8333, 0.2568], ["H", 0.0, 0.3333, 0.2568], ["O", 0.1636, 0.8915, 0.8961], ["O", 0.2394, 0.5152, 0.8589], ["O", 0.1591, 0.3323, 0.9635], ["O", 0.3782, 0.641, 0.6843], ["Sn", 0.3525, 0.3225, 0.9339], ["O", 0.5036, 0.5697, 0.8629], ["Hf", 0.3143, 0.7043, 0.721], ["Sn", 0.1933, 0.9696, 0.7529], ["O", 0.6744, 0.854, 0.634], ["O", 0.7253, 0.8329, 0.6915], ["O", 0.6968, 0.6288, 0.7358], ["Hf", 0.3609, 0.8125, 0.6582], ["O", 0.1075, 0.5735, 0.7374], ["O", 0.1724, 0.3427, 0.6334], ["O", 0.3781, 0.3082, 0.8385], ["Sn", 0.8553, 0.8101, 0.7167], ["Sn", 0.8662, 0.4994, 0.8185], ["O", 0.4204, 0.2566, 0.8997], ["O", 0.0505, 0.6464, 0.8491], ["Sn", 0.551, 0.407, 0.8716], ["O", 0.2682, 0.9832, 0.8392], ["Sn", 0.5463, 0.6331, 0.7588], ["O", 0.4628, 0.9538, 0.8023], ["O", 0.6982, 0.2073, 0.9173], ["O", 0.5082, 0.5302, 0.795], ["O", 0.8329, 0.6304, 0.7939], ["Hf", 0.1794, 0.5245, 0.9395], ["O", 0.8218, 0.0258, 0.9132], ["O", 0.3369, 0.6518, 0.631], ["O", 0.0079, 0.9974, 0.6893], ["Hf", 0.6384, 0.0005, 0.9301], ["O", 0.664, 0.4999, 0.9133], ["O", 0.6294, 0.1109, 0.7514], ["O", 0.5015, 0.4982, 0.9625], ["Sn", 0.8793, 0.5, 0.7282], ["O", 0.516, 0.7981, 0.7455], ["O", 0.9702, 0.2968, 0.7718], ["O", 0.6774, 0.3289, 0.6344], ["O", 0.3228, 0.6481, 0.8021], ["Hf", 0.8298, 0.9906, 0.6629], ["O", 0.1789, 0.8147, 0.6347], ["O", 0.6674, 0.3439, 0.9661], ["O", 0.1476, 0.1442, 0.9196], ["O", 0.5823, 0.7533, 0.9123], ["O", 0.3562, 0.8033, 0.8548], ["Sn", 0.9377, 0.7132, 0.8768], ["Hf", 0.9031, 0.8309, 0.8006], ["O", 0.6932, 0.3249, 0.8034], ["Sn", 0.4902, 0.0689, 0.7191], ["O", 0.9382, 0.6918, 0.703], ["Hf", 0.9974, 0.6427, 0.6623], ["Sn", 0.6884, 0.6821, 0.9362], ["O", 0.8341, 0.1622, 0.9644], ["O", 0.2887, 0.0658, 0.7117], ["O", 0.4614, 0.9023, 0.6955], ["O", 0.4988, 0.5014, 0.6344], ["Sn", 0.9642, 0.2184, 0.8107], ["O", 0.2861, 0.3238, 0.6873], ["Sn", 0.9829, 0.1678, 0.9354], ["Hf", 0.4065, 0.6785, 0.887], ["O", 0.8947, 0.7965, 0.9133], ["Sn", 0.7484, 0.2543, 0.6662], ["O", 0.3303, 0.1739, 0.9635], ["Hf", 0.2354, 0.7709, 0.8176], ["Hf", 0.7861, 0.4032, 0.9309], ["O", 0.9347, 0.5472, 0.9004], ["Sn", 0.2398, 0.1277, 0.8163], ["Sn", 0.3633, 0.9772, 0.8772], ["O", 0.981, 0.9038, 0.752], ["O", 0.3291, 0.5385, 0.7453], ["O", 0.7542, 0.5067, 0.8555], ["O", 0.8633, 0.6732, 0.6354], ["O", 0.491, 0.9884, 0.6337], ["O", 0.52, 0.999, 0.9645], ["O", 0.9306, 0.3422, 0.8409], ["O", 0.8926, 0.4461, 0.6845], ["O", 0.1556, 0.8419, 0.9622], ["Sn", 0.6189, 0.952, 0.7751], ["O", 0.6731, 0.832, 0.9639], ["O", 0.3276, 0.6648, 0.9655], ["O", 0.007, 0.5063, 0.633], ["O", 0.1877, 0.7215, 0.685], ["O", 0.3254, 0.4819, 0.9171], ["O", 0.8274, 0.1638, 0.6334], ["O", 0.0259, 0.0671, 0.814], ["O", 0.0618, 0.5768, 0.7979], ["Sn", 0.6019, 0.14, 0.8224], ["O", 0.821, 0.6574, 0.9641], ["O", 0.7192, 0.835, 0.7828], ["O", 0.213, 0.6393, 0.9044], ["O", 0.185, 0.3523, 0.8063], ["O", 0.3121, 0.1453, 0.6372], ["O", 0.3181, 0.8842, 0.7443], ["O", 0.9961, 0.0164, 0.6341], ["O", 0.7933, 0.1226, 0.6874], ["O", 0.0172, 0.3506, 0.9129], ["O", 0.5889, 0.2318, 0.6927], ["Hf", 0.0518, 0.4738, 0.8754], ["O", 0.9095, 0.8134, 0.8437], ["Sn", 0.3371, 0.4782, 0.6586], ["Sn", 0.0898, 0.9349, 0.9332], ["Sn", 0.21, 0.124, 0.6755], ["O", 0.4691, 0.9104, 0.9028], ["O", 0.3047, 0.1517, 0.7755], ["O", 0.746, 0.0754, 0.8115], ["O", 0.5426, 0.163, 0.8613], ["Hf", 0.1551, 0.4861, 0.7729], ["Hf", 0.3705, 0.5002, 0.8258], ["O", 0.9929, 0.0023, 0.9642], ["O", 0.9886, 0.4889, 0.9627], ["O", 0.1253, 0.8709, 0.7942]]}, "definitions": "The barrier for holes is the channel's valence edge less the insulator's, and that for electrons is the insulator's conduction edge less the channel's. By our own rule, the glass's valence edge passes over one filled level for every 20 anions, which in oxides usually puts it 0.2 to 0.7 eV under the highest, and with nitrogen can put it further. Its conduction edge passes over up to as many empty levels that are spread over fewer than ten atoms.", "run_times": ["r²SCAN and HSE06 on the channel's crystal (8 atoms): 8 s on 16 vCPUs (Intel Xeon).", "melt, quench and vibrations of the glass with PET-MAD, 6 runs (105 atoms): 1,326 to 1,436 s each on 4 vCPUs (Intel Xeon).", "r²SCAN relaxation of the glass in the DFT code, 6 runs (105 atoms): 171 to 917 s each on 16 vCPUs (AMD EPYC, Intel Xeon).", "levels of the glass in the DFT code, once with HSE06 and twice with dielectric-dependent PBE0, 6 runs (105 atoms): 366 to 795 s each on 16 vCPUs (AMD EPYC, Intel Xeon).", "melt and quench of the insulator on the channel with PET-MAD, 10 runs (279 atoms): 666 to 2,263 s each on 16 vCPUs (AMD EPYC, Intel Xeon).", "r²SCAN relaxation of the stack in the DFT code, 10 runs (375 atoms): 201 to 665 s each on 16 vCPUs (AMD EPYC, Intel Xeon)."]}